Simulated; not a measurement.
{"formula": "BaVO3Cl", "space_group": "Pnma", "property": "lattice thermal conductivity", "of": {"temperature_K": 300}, "method": {"name": "the phonons' Boltzmann equation with three-phonon, four-phonon and isotope scattering, and wave-like tunnelling between branches, on forces from r²SCAN", "program": "The DFT code, phono3py 4.13 and FourPhonon 1.3, with our own scripts for the force constants", "known_error": "In our test of r²SCAN near 300 K on 44 crystals that are bonded in three dimensions, it lay typically 13% above single crystals' measured values and 50% above polycrystals', and one in ten was off by a factor of 2."}, "notes": ["The crystal is taken as perfectly ordered, and any mixing of its elements on one kind of site, as in a solid solution, would usually lower the conductivity, and greatly if their masses differ widely.", "The conductivity is a mean over directions, for the perfect lattice as it is at 0 K, whether or not that survives to this temperature.", "The force constants were fitted to the forces in 58 randomly displaced supercells, with Born charges found by perturbation theory with r²SCAN.", "The strongest bonds set the cubic forces' share, which says little of a loosely held atom.", "The carriers' medians are weighted by the heat that each mode carries, and that of the free path needn't be the product of the other two. These medians follow whichever modes still carry the heat, so more scattering can raise them.", "The carriers' speed along a direction is only its part that way, and the figures that name no direction are of the mean.", "Branches are counted from the lowest at each wavevector.", "The phonons' mesh has 225 wavevectors, and a listed mode's share of the heat is that of all its equivalent wavevectors together. The modes nearest Γ also stand for the longer waves that the mesh misses, so their shares, and those of the lowest frequencies, depend on the mesh.", "Tunnelling between branches is in the conductivity, and is left out of the shares of the heat and of the medians.", "Wavevectors q are in the reciprocal axes of the conventional cell.", "The remaining notes are on the crystal's structure and ground state.", "In our tests on thirteen oxides of pentavalent V, the gap in r²SCAN was from 13% narrower than the measured one to 30% wider, and more often wider."], "structure": {"cell": {"a": 10.516, "b": 5.271, "c": 7.387}, "sites": [["Ba", "4c", 0.1958, 0.25, 0.0972], ["V", "4c", 0.0428, 0.25, 0.5485], ["O", "4c", 0.143, 0.25, 0.7142], ["O", "8d", 0.0932, 0.5073, 0.4058], ["Cl", "4c", 0.3956, 0.25, 0.4251]], "relaxed_in": "r²SCAN", "starting_structure": "a calculated one from the Materials Project"}, "values": {"conductivity_W_per_m_K": 2.4, "conductivity_by_axis_W_per_m_K": {"a": 1.6, "b": 4.5, "c": 1.1}, "isotopically_pure_conductivity_W_per_m_K": 2.4, "conductivity_in_100_nm_grains_W_per_m_K": 2.1, "conductivity_by_axis_within_one_100_nm_grain_W_per_m_K": {"a": 1.2, "b": 4.1, "c": 0.93}, "frequency_below_which_heat_is_carried_in_100_nm_grains_cm-1": {"50%": 144, "90%": 479}, "percent_of_heat_by_the_lowest_three_branches_in_100_nm_grains": 30, "lattice_thermal_diffusivity_mm2_per_s": 1.2, "isochoric_heat_capacity_MJ_per_m3_K": 1.93, "heat_carriers": {"median_free_path_nm": 5.1, "median_speed_km_per_s": 2.4, "median_lifetime_ps": 2.4, "percent_of_heat_capacity_that_carries_half_the_heat": 4.2}, "heat_carriers_along_the_best_direction": {"median_speed_km_per_s": 3.4, "median_lifetime_ps": 0.92, "percent_of_heat_capacity_that_carries_half_the_heat": 3.7}, "heat_carriers_along_the_worst_direction": {"median_speed_km_per_s": 1.8, "median_lifetime_ps": 7.9, "percent_of_heat_capacity_that_carries_half_the_heat": 0.29}, "frequency_below_which_heat_is_carried_cm-1": {"50%": 98, "90%": 469}, "percent_of_heat_by_frequency_cm-1": {"0 to 100": 52, "100 to 200": 10, "200 to 300": 13, "300 to 400": 12, "400 to 500": 5, "500 to 600": 4, "over 600": 5}, "percent_of_heat_by_branch": {"1": 10, "2": 14, "3": 12, "4": 2, "5": 3, "6": 1, "7 to 72": 57}, "modes_that_carry_the_most_heat": [{"branch": 3, "at": "q = (1/5, 0, 0)", "equivalent_wavevectors": 2, "frequency_cm-1": 30, "speed_km_per_s": 4.6, "lifetime_ps": 18, "percent_of_heat": 2.4}, {"branch": 2, "at": "q = (1/5, 1/9, 0)", "equivalent_wavevectors": 4, "frequency_cm-1": 29, "speed_km_per_s": 3.2, "lifetime_ps": 17, "percent_of_heat": 2.1}, {"branch": 3, "at": "q = (0, 1/9, 0)", "equivalent_wavevectors": 2, "frequency_cm-1": 39, "speed_km_per_s": 4.2, "lifetime_ps": 14, "percent_of_heat": 1.8}, {"branch": 3, "at": "q = (1/5, 1/9, 0)", "equivalent_wavevectors": 4, "frequency_cm-1": 42, "speed_km_per_s": 3.6, "lifetime_ps": 11, "percent_of_heat": 1.8}, {"branch": 3, "at": "q = (1/5, 0, 1/5)", "equivalent_wavevectors": 4, "frequency_cm-1": 45, "speed_km_per_s": 3.9, "lifetime_ps": 8.0, "percent_of_heat": 1.7}, {"branch": 2, "at": "q = (1/5, 0, 0)", "equivalent_wavevectors": 2, "frequency_cm-1": 14, "speed_km_per_s": 2.2, "lifetime_ps": 51, "percent_of_heat": 1.6}, {"branch": 2, "at": "q = (0, 1/9, 0)", "equivalent_wavevectors": 2, "frequency_cm-1": 16, "speed_km_per_s": 2.2, "lifetime_ps": 43, "percent_of_heat": 1.6}, {"branch": 2, "at": "q = (0, 0, 1/5)", "equivalent_wavevectors": 2, "frequency_cm-1": 22, "speed_km_per_s": 2.3, "lifetime_ps": 27, "percent_of_heat": 1.4}], "heat_capacity_weighted_anharmonic_linewidth_percent_of_frequency": 2.7, "cubic_forces_at_classical_thermal_displacements_percent_of_harmonic": 15, "four_phonon_percent_of_heat_carrying_phonons_scattering": 11, "tunnelling_percent_of_conductivity": 10}, "ground_state": {"method": "r²SCAN", "program": "dft", "energy_above_hull_meV_per_atom": 0, "magnetic_order": "none"}, "notes_on_the_results": {"notes": ["The conductivity would be 12% higher without four-phonon scattering, and 3% lower in the relaxation-time approximation.", "Our own correction for the longest sound waves, which phono3py's mesh samples poorly, gives 9% of the conductivity.", "The grains' walls are taken to scatter every phonon. The conductivity in grains includes 0.25 W/(m K) of tunnelling, which was calculated again with the walls' scattering added to the modes' widths. The values by axis within one grain include tunnelling.", "Tunnelling isn't calculated again for the mean values without four-phonon scattering and with one isotope of each element, but is held at 0.25 W/(m K).", "By the fitted force constants, the lowest optical mode at Γ is 46 cm⁻¹, moving the atoms mostly along b, with 59% of its kinetic energy on Ba, 15% on Cl, 14% on O and 12% on V; and the lowest mode of the waves that double the cell, at q = (1/2, 0, 0), is 30 cm⁻¹, moving the atoms mostly along b, with 55% of its kinetic energy on Ba, 16% on O, 16% on V and 13% on Cl. Under 40 cm⁻¹ the fit can be off by tens of cm⁻¹, and can hide a weak instability. A mode can be low because its atoms are heavy, so these shares needn't show which atom is held most loosely.", "A separate calculation of its harmonic spectrum, by frozen waves, found no imaginary mode at its own wavevectors."]}, "run_times": {"this_property": ["Drawing of randomly displaced supercells: 2 s on 4 vCPUs (Intel Xeon).", "r²SCAN single point, 58 runs: from 7 s (72 atoms, 4 k-points) to 32 s (120 atoms, 6 k-points) on 16 vCPUs (AMD EPYC), summing to 14 min.", "r²SCAN single point, 4 runs (72 atoms, 2 k-points): 18 to 20 s each on 4 vCPUs (AMD EPYC), summing to 75 s.", "r²SCAN DFPT permittivity and Born charges with their ground state (24 atoms, 36 k-points, further k-points of its own for the field's response): 23 s on 16 vCPUs (AMD EPYC).", "phono3py and FourPhonon, phonon Boltzmann transport with three-phonon scattering and randomly sampled four-phonon processes, after a fit of force constants to given forces (24 atoms, 225 three-phonon q-points): 5.7 min on 16 vCPUs (Intel Xeon).", "Together these used 5.4 vCPU-hours."]}}